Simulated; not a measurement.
{"formula": "Fe2PdPt4Cu", "space_group": "P4mm", "property": "plasma frequency and Fermi velocity", "method": {"name": "r²SCAN", "program": "The DFT code and BoltzTraP2 26.3.1", "known_error": "In our tests on 28 metals, its plasma frequencies missed the measured ones by 13% in the median and were mostly too high, most of all in the magnets Fe and FeSn, at 1.7 and 2.6 times the measured."}, "notes": ["BoltzTraP2 interpolated the bands from 1143 irreducible k-points. The sums over the Fermi surface are at 300 K, without spin–orbit coupling. The plasma frequency is Drude's, unscreened. All electrons are taken to have one mean free path λ, which isn't calculated. Correlations that make electrons heavier are left out.", "These are the figures of the magnetic order that is given, and can change much with that order.", "The remaining notes are on the crystal's structure and ground state.", "r²SCAN puts the magnetic metals Cr, Fe and Co too low in energy beside many of their compounds, so one that has been made can seem unstable, most of all where that element is among its competing phases.", "r²SCAN can give a metal moments that are too large, or that the real one lacks, and can choose the wrong order."], "caution": "The crystal's structure or ground state is in some doubt; see the notes after the results.", "structure": {"cell": {"a": 2.742, "c": 15.006}, "sites": [["Fe", "1a", 0, 0, 0], ["Fe", "1a", 0, 0, 0.2481], ["Pd", "1a", 0, 0, 0.5049], ["Pt", "1b", 0.5, 0.5, 0.124], ["Pt", "1b", 0.5, 0.5, 0.3676], ["Pt", "1b", 0.5, 0.5, 0.6396], ["Pt", "1b", 0.5, 0.5, 0.8798], ["Cu", "1a", 0, 0, 0.7576]], "relaxed_in": "r²SCAN", "starting_structure": "a calculated one, made by putting other elements into a structure from the Materials Project or the Crystallography Open Database and relaxing it with the learned potential PET-OMat"}, "values": {"plasma_frequency_eV": 6.23, "rms_fermi_velocity_1e5_m_per_s": 5.49, "resistivity_times_mean_free_path_1e-16_ohm_m2": 7.88, "lowest_plasma_frequency_eV": 4.36, "highest_plasma_frequency_eV": 6.97, "resistivity_times_mean_free_path_along_best_axis_1e-16_ohm_m2": 6.05, "resistivity_times_mean_free_path_along_worst_axis_1e-16_ohm_m2": 19.8, "spin_polarisation_of_current_percent": 20}, "ground_state": {"method": "r²SCAN", "program": "dft", "energy_above_hull_meV_per_atom": 49, "magnetic_order": "ferromagnetic", "kind_of_order_is_decided_in_this_method": false}, "notes_on_the_results": {"notes": ["The plasma frequency is 6.97 eV in the ab plane and 4.36 along c, with a root mean square of 6.23.", "The resistivity times λ is 6.05 × 10⁻¹⁶ Ω m² in the ab plane and 19.8 along c, with a harmonic mean of 7.88.", "The mean plasma frequency is 4.83 eV for the majority spin and 3.93 eV for the minority spin, which add in squares. In these sums the two spins have 0.21 and 0.48 states per eV and atom, with root-mean-square velocities of 7.65 and 4.17 × 10⁵ m/s. With one relaxation time, the current's spin polarisation is 20%, in favour of the majority spin.", "The remaining notes are on the crystal's structure and ground state.", "The magnetic order is undecided, since the lowest states are too close to rank with confidence."]}, "run_times": {"this_property": ["r²SCAN single point with band energies, 10 runs (8 atoms, 784 k-points, spin-polarised): from 24 s (bands at 84 k-points) to 70 s (bands at 320 k-points) on 16 vCPUs (AMD EPYC), summing to 7.3 min.", "BoltzTraP2, band interpolation and Boltzmann transport, 4 runs (8 atoms): from 46 s (27 bands, 455 irreducible k-points) to 56 s (27 bands, 1,143 irreducible k-points) on 4 vCPUs (AMD EPYC), summing to 3.3 min.", "Together these used 2.2 vCPU-hours."]}}